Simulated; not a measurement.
{"formula": "MgAu6", "space_group": "P4/mmm", "property": "orbital make-up of the electronic states", "method": {"name": "r²SCAN, with Löwdin's projections of the states", "program": "our DFT code", "known_error": "In our tests on 61 crystals, our DFT code and VASP agreed within 0.05 eV on a centre and 1 point on a share nine times in ten, but another choice of orbitals often changes a share by 10 to 60% of itself, and typically moves a centre by 0.1 eV, or by 0.3 for an early metal's d and 0.7 for a metal's p."}, "notes": ["Our DFT code projects the states on free atoms' orbitals, made orthogonal by Löwdin's method, and our own script averages over energy, so counts and shares are approximate.", "A shell's centre is the mean energy of the middle 80% of its filled states, over all its element's atoms, and its marks are the means around their 10% and 90% points. Its count includes its share of the bonds, so a formally empty shell has one too.", "Energies are from the Fermi level, and states are counted down to −12 eV. A shell may have gaps between its marks, so its centre is a mean and needn't be a level. Weight in a distant band can pull a mark far out, and the centre too.", "Densities of states are of both spins, and are converged to about 5%, except beside narrow peaks and in dips. Those at the Fermi level are averaged over about 0.1 eV, so beside a steep edge they take in its tail.", "These states are calculated without spin–orbit coupling, which would split Au 5d."], "caution": "Some of these results are doubtful; see the notes after them.", "values": {"filled_shells": {"Au 5d": {"electrons_per_atom": 9.8, "centre_eV": -4.37, "lower_mark_eV": -6.2, "upper_mark_eV": -2.4}}, "states_at_the_fermi_level_per_eV_per_atom": 0.28, "mean_states_per_eV_per_atom_in_ranges_from_the_fermi_level": {"−1.5 to 0 eV": 0.25, "−0.3 to 0 eV": 0.27, "0 to 0.3 eV": 0.27, "0 to 1.5 eV": 0.28}, "shares_at_the_fermi_level_percent": {"Au 5d": 22, "the rest": 78}, "states_at_the_fermi_level_per_eV_per_atom_of_its_element": {"Au 5d": 0.071}}, "structure": {"cell": {"a": 4.02, "c": 8.124}, "sites": [["Mg", "1a", 0, 0, 0], ["Au", "1b", 0, 0, 0.5], ["Au", "1c", 0.5, 0.5, 0], ["Au", "4i", 0, 0.5, 0.2565]], "relaxed_in": "r²SCAN", "starting_structure": "a calculated one from the Alexandria database"}, "ground_state": {"method": "r²SCAN", "program": "our DFT code", "energy_above_hull_meV_per_atom": 65, "magnetic_order": "none"}, "notes_on_the_results": {"notes": ["Within 1.5 eV of the Fermi level the density of states, per eV and atom and averaged over about 0.1 eV, is highest (0.33) at the lower end of that range. Within 1.5 eV of the Fermi level it is lowest (0.20) at −0.65 eV.", "The rest of the states lies in shells that aren't named, such as most elements' outer s, or in no orbital, as between the atoms. At the Fermi level it is so large that the named shells are a poor description. Most metals' empty p shells aren't projected on, so their neighbours' counts and shares take in part of that weight.", "The remaining notes are on the crystal's structure and ground state.", "Another structure of this formula, one from our own calculations in space group C2/m, lies 64 meV per atom below the crystal."]}, "run_times": {"this_property": ["Our DFT code, r²SCAN single point with density of states (7 atoms, 405 k-points, 2,048-point k-mesh for the density of states): 41 s on 4 vCPUs (AMD EPYC)."]}}